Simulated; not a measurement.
{"formula": "MnCrAsO6", "space_group": "P4_2nm", "property": "electronic permittivity and Born charges", "method": {"name": "HSE06 perturbation theory, with the ions held, on the structure from r²SCAN+U (U = 1.7 eV on Mn and 1 eV on Cr), in its magnetic order", "program": "dft", "known_error": "In our tests of HSE06 on 15 magnetic insulators, beside four in which it gave no value or didn't finish, the electronic permittivity was typically 6% from the measured one, and no crystal's mean error was much over 10%, except in two compounds of Eu, whose values were 20 and 51% too high."}, "notes": ["The indices and the reflectance, at normal incidence, hold well below the gap and above the vibrations, and the polarisability is by Clausius and Mossotti's relation. A single permittivity is a mean over directions, and the single index and the reflectance follow from the mean electronic permittivity. The principal indices are listed lowest first, and the birefringence is their spread.", "Tensors have x along a and y in the plane of a and b, and a Born tensor is that of the atom at its site's listed position, with a row for each direction of the field. An element's sites are numbered in the structure's order.", "The structure's stability wasn't tested in HSE06.", "The remaining notes are on the crystal's structure and ground state.", "In our tests on oxides, the gap in r²SCAN with a U missed measured ones by 0.5 eV on average, and was about as often too wide as too narrow.", "r²SCAN+U can choose the wrong magnetic order, or give one to a crystal that really has none."], "caution": "Some of these results are doubtful; see the notes after them.", "structure": {"cell": {"a": 4.422, "c": 8.652}, "sites": [["Mn", "2a", 0, 0, 0], ["Cr", "2a", 0, 0, 0.3294], ["As", "2a", 0, 0, 0.6639], ["O", "4c", 0.1861, 0.1861, 0.8267], ["O", "4c", 0.1942, 0.1942, 0.5061], ["O", "4c", 0.2041, 0.2041, 0.1601]], "relaxed_in": "r²SCAN+U (U = 1.7 eV on Mn and 1 eV on Cr)", "starting_structure": "a calculated one from the Alexandria database"}, "values": {"electronic_permittivity": 5.79, "refractive_index": 2.41, "principal_refractive_indices": [2.337, 2.337, 2.538], "birefringence": 0.2, "reflectance_below_the_gap": 0.17, "electronic_polarisability_Å3_per_formula_unit": 12.4, "electronic_permittivity_tensor": [[5.46, 0, 0], [0, 5.46, 0], [0, 0, 6.44]], "born_charges_e": [{"site": "Mn", "mean": 4.8, "tensor": [[4.53, -0.92, 0], [-0.92, 4.53, 0], [0, 0, 5.35]]}, {"site": "Cr", "mean": 3.31, "tensor": [[3.17, -0.69, 0], [-0.69, 3.17, 0], [0, 0, 3.6]]}, {"site": "As", "mean": 5.52, "tensor": [[5.48, -1.11, 0], [-1.11, 5.48, 0], [0, 0, 5.6]]}, {"site": "O1", "mean": -2.2, "tensor": [[-1.96, -0.77, 0.35], [-0.77, -1.96, 0.35], [0.29, 0.29, -2.66]]}, {"site": "O2", "mean": -2.32, "tensor": [[-2.48, -1.35, 0.18], [-1.35, -2.48, 0.18], [-0.12, -0.12, -2.01]]}, {"site": "O3", "mean": -2.29, "tensor": [[-2.14, -1.08, -0.25], [-1.08, -2.14, -0.25], [-0.36, -0.36, -2.6]]}]}, "ground_state": {"method": "r²SCAN+U", "program": "dft", "energy_above_hull_meV_per_atom": 1, "magnetic_order": "ferrimagnetic"}, "notes_on_the_results": {"notes": ["Where the gap without exact exchange is narrow or closed, as it is here, HSE06's electronic permittivity can be far off."]}, "run_times": {"this_property": ["HSE06 single point (18 atoms, 75 k-points, spin-polarised): 52 s on 16 vCPUs (AMD EPYC).", "HSE06 DFPT permittivity and Born charges with their ground state (18 atoms, 75 k-points, further k-points of its own for the field's response, spin-polarised): 3.4 min on 32 vCPUs (AMD EPYC).", "Together these used 2.0 vCPU-hours."]}}